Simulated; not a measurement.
{"formula": "Sr2YGaTe5", "space_group": "Cmc2_1", "property": "surface energy and band edges", "of": {"face": "(0 2 1)", "terminations": ["half a plane of Sr, with Sr at 0.18 Å and Te at 1.20 Å beneath it as cut", "half a plane of Sr, with Te at 0.38 Å beneath it as cut"]}, "method": {"name": "r²SCAN+rVV10 on a slab", "program": "dft"}, "notes": ["The cut leaves half of one plane on each side, and a face that ends in a whole plane can have very different values.", "The cut breaks 10.8 Sr–Te (3.30 to 3.78 Å), 1.4 Ga–Te (2.57 Å) and 1.4 Y–Te (3.00 Å) bonds per nm², for the two new faces together.", "The slab's two sides differ, so its energy and stress are their means, and any pair of numbers is in the order of the terminations.", "The slab is bare and stoichiometric. A learned potential (PET-OMat) chose its cut.", "The values leave out spin–orbit coupling.", "The remaining notes are on the crystal's structure and ground state.", "Without spin–orbit coupling, a narrow gap in r²SCAN+rVV10 of a compound of Sb, Te, Hg or Tl can be too wide as well as too narrow.", "With spin–orbit coupling a gap in r²SCAN+rVV10 is usually too narrow, so it needn't be nearer the real one than the gap without."], "caution": "Some of these results are doubtful; see the notes after them.", "values": {"mean_surface_energy_J_per_m2": null, "ionisation_energy_eV": null, "electron_affinity_eV": null}, "structure": {"cell": {"a": 4.355, "b": 19.865, "c": 13.715}, "sites": [["Sr", "4a", 0, 0.1194, 0], ["Sr", "4a", 0, 0.1249, 0.3582], ["Y", "4a", 0, 0.2048, 0.6582], ["Ga", "4a", 0, 0.4404, 0.2521], ["Te", "4a", 0, 0.0438, 0.6399], ["Te", "4a", 0, 0.2937, 0.0055], ["Te", "4a", 0, 0.3134, 0.319], ["Te", "4a", 0, 0.3555, 0.6774], ["Te", "4a", 0, 0.4981, 0.9167]], "relaxed_in": "r²SCAN+rVV10", "starting_structure": "a calculated one from the Alexandria database", "slab": {"atoms": 108, "thickness_A": 24.1, "surface_cell": {"a": 8.71, "b": 17.07, "gamma": 82.7}}}, "ground_state": {"method": "r²SCAN+rVV10", "program": "dft", "energy_above_hull_meV_per_atom": 9, "magnetic_order": "none"}, "notes_on_the_results": {"notes": ["As cut, the slab has an electric field inside, from a polar cut or from charge that passes between its sides, and it wasn't relaxed. Another termination of this face needn't have one. Such a field tilts a slab's levels, and makes its energy depend on its thickness. So its figures are unreliable, and none is given as a value."], "on_the_method": {"known_error": "None applies, since it gives no value."}}, "run_times": {"this_property": ["The learned potential PET-OMat, first guess at the structure, which DFT may not use (18 atoms): 12 s on 4 vCPUs (AMD EPYC).", "The learned potential PET-OMat, screening and relaxations of candidate slabs, 4 runs (at most 128 atoms): from 56 s (1 face) to 8.2 min (15 faces) on 16 vCPUs (AMD EPYC), summing to 14 min.", "r²SCAN+rVV10 relaxation in a fixed cell, 8 runs (cell with vacuum): from 42 s (36 atoms, 12 k-points, 4 steps) to 17 min (144 atoms, 4 k-points, 8 steps) on 16 vCPUs, summing to 49 min.", "r²SCAN+rVV10 single point, 25 runs: from 16 s (36 atoms, 8 k-points, cell with vacuum) to 8.5 min (144 atoms, 6 k-points, cell with vacuum) on 16 vCPUs, summing to 57 min.", "r²SCAN+rVV10 single point (108 atoms, 28 k-points, cell with vacuum): 22 min on 32 vCPUs (Intel Xeon).", "r²SCAN+rVV10 single point with band energies, 5 runs: from 14 s (18 atoms, 60 k-points, bands at 1 k-point) to 18 min (144 atoms, 6 k-points, bands at 9 k-points, cell with vacuum) on 16 vCPUs, summing to 40 min.", "r²SCAN+rVV10 single point with band energies (18 atoms, 24 k-points, bands at 1 k-point): 29 s on 4 vCPUs (Intel Xeon).", "HSE06 single point with band energies (18 atoms, 24 k-points, bands at 2 k-points): 77 s on 32 vCPUs (Intel Xeon).", "HSE06 single point, 2 runs (36 atoms, 8 k-points, cell with vacuum): 2.6 to 3.1 min each on 16 vCPUs (AMD EPYC).", "Together these used 57 vCPU-hours.", "These runs were for 8 cuts of its faces together."]}}